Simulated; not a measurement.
{"formula": "Ag4OF", "space_group": "P2/m", "property": "plasma frequency and Fermi velocity", "method": {"name": "r²SCAN", "program": "The DFT code and BoltzTraP2 26.3.1", "known_error": "In our tests on 28 metals, its plasma frequencies missed the measured ones by 13% in the median and were mostly too high, most of all in the magnets Fe and FeSn, at 1.7 and 2.6 times the measured."}, "notes": ["BoltzTraP2 interpolated the bands from 638 irreducible k-points. The sums over the Fermi surface are at 300 K, without spin–orbit coupling. The plasma frequency is Drude's, unscreened. All electrons are taken to have one mean free path λ, which isn't calculated. Correlations that make electrons heavier are left out.", "These are the figures of the magnetic order that is given, and can change much with that order.", "The remaining notes are on the crystal's structure and ground state.", "Without a U, r²SCAN can turn an insulating oxide or halide with moments into a metal."], "caution": "The crystal's structure or ground state is in some doubt; see the notes after the results.", "structure": {"cell": {"a": 5.318, "b": 3.032, "c": 5.678, "beta": 108.11}, "sites": [["Ag", "2m", 0.2261, 0, 0.7017], ["Ag", "2n", 0.2539, 0.5, 0.2903], ["O", "1a", 0, 0, 0], ["F", "1e", 0.5, 0.5, 0]], "relaxed_in": "r²SCAN", "starting_structure": "a calculated one from the Alexandria database"}, "values": {"plasma_frequency_eV": 3.55, "rms_fermi_velocity_1e5_m_per_s": 5.75, "resistivity_times_mean_free_path_1e-16_ohm_m2": 26.1, "lowest_plasma_frequency_eV": 2.82, "highest_plasma_frequency_eV": 4.26, "resistivity_times_mean_free_path_along_best_axis_1e-16_ohm_m2": 16.9, "resistivity_times_mean_free_path_along_worst_axis_1e-16_ohm_m2": 43.4, "spin_polarisation_of_current_percent": 4}, "ground_state": {"method": "r²SCAN", "program": "dft", "energy_above_hull_meV_per_atom": 61, "magnetic_order": "ferromagnetic", "kind_of_order_is_decided_in_this_method": false}, "notes_on_the_results": {"notes": ["The plasma frequency is 4.26 eV along b, 3.41 at 6° from [101] and 2.82 at 10° from [10−1], with a root mean square of 3.55.", "The resistivity times λ is 16.9 × 10⁻¹⁶ Ω m² along b, 30.5 at 13° from [101] and 43.4 at 17° from [10−1], with a harmonic mean of 26.1.", "The mean plasma frequency is 2.56 eV for the majority spin and 2.46 eV for the minority spin, which add in squares. In these sums the two spins have 0.06 and 0.15 states per eV and atom, with root-mean-square velocities of 7.97 and 4.67 × 10⁵ m/s. With one relaxation time, the current's spin polarisation is 4%, in favour of the majority spin.", "The remaining notes are on the crystal's structure and ground state.", "The magnetic order is undecided, since a rougher run with opposed spins, which are slight within the atomic spheres, ended near or below parallel spins and wasn't followed up. DFT often gives a metal weak moments that the real one lacks, so this one's may not be real."]}, "run_times": {"this_property": ["r²SCAN single point with band energies, 3 runs (6 atoms, 1,008 k-points, spin-polarised): from 10 s (bands at 638 k-points) to 32 s (bands at 234 k-points) on 16 vCPUs, summing to 68 s.", "BoltzTraP2, band interpolation and Boltzmann transport, 2 runs (6 atoms, 6 bands): 9 s (234 irreducible k-points) and 10 s (638 irreducible k-points) on 4 vCPUs (AMD EPYC).", "Together these used 19 vCPU-minutes."]}}